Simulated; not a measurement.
{"material": "amorphous ZrO₂", "defect": "I in place of O", "method": "These results are calculated by density functional theory, in the hybrid HSE06 unless a key names another functional. The film is modelled by 6 periodic cells, with no surface, which were chosen from 12 for a low energy and a wide gap. First the learned potential PET-MAD-S 1.6 quenched them from the melt at about 70 K/ps, with springs to keep hot anions from pairing. r²SCAN then aged each by keeping whichever of over 100 local disturbances lowered it, and r²SCAN+rVV10 relaxed it to zero stress. Plain r²SCAN then relaxed its atoms once more. Each site is a random O atom of a cell. The film only relaxes about the defect, and isn't melted or annealed with it, so an impurity that was there during growth may be bonded otherwise. Our plane-wave PAW DFT code relaxed each charge at fixed volume and spin, first in r²SCAN (500 eV) from distorted starts and from the neighbouring charges' structures, and then in HSE06 (450 eV) from the best of those, at Γ. Spin–orbit coupling and zero-point motion are left out. Charged cells have Kumagai and Oba's correction, and vertical levels that of Gake et al., both in our own code, with the film's dielectric constants from perturbation theory in r²SCAN, at Γ in one to three of its cells.", "known_error": "In our tests, mostly on vacancies, H and main-group guests in oxides and nitrides, a site's thermodynamic level in HSE06 moved by 0.05 eV in VASP at the same structures (root mean square), by 0.2 in a cell four times as large, and by 0.2 with 60% more starts, which moved a mean of six sites by 0.1. Most hardly moved, and a few by 1 eV or more. Those starts moved HSE06's vertical levels by 0.4 eV, and formation energies in both HSE06 and r²SCAN by 0.2, apart from two sites in Si₃N₄. Where we compared them, HSE06's gaps of such cells lay from about 1.5 eV under measured ones (SiO₂ and AlN) to about 1 over (Nb₂O₅), so whether a level near an edge is in a real film's gap isn't settled.", "check_against_measurements": "In HSE06, eleven vertical levels in amorphous oxides were 0.9 eV from measured absorption, photoemission and detrapping energies (root mean square), which misses our bar of 0.6, though an absorption also has the attraction that these leave out. The error in a change was 1.2 eV, against 2.1 for predicting none. HSE06's thermodynamic levels in two silicate glasses failed against redox potentials in melts: under 80% of pairs were in order, and changes were worse than predicting none. A melt compensates each charge and these cells don't, and the errors follow the defect's charge, by about 1 eV for each unit.", "definitions": "A level is the Fermi level at which two relaxed charges are equal in energy, whatever barrier lies between them. A vertical level keeps the atoms of its first charge, and has no attraction between electron and hole. Each method's edges are its own highest filled and lowest empty levels of the same cell with nothing added. They can be tail states, and they and the film's own traps can lie on the miscoordinated atoms that a fast quench leaves. U is the level at which a charge gains an electron less that at which it loses one. It is given only at sites where every carrier is on or beside the defect, so its mean needn't be the difference of the mean levels. A carrier counts as spread if under about half of it lies in a sphere of 15 atoms' volume. So small a cell can't hold a shallow, hydrogen-like state. A state with no unpaired electron is spin-restricted. Each method has its own state of each charge, which is the lowest that it found, except that one with a spread carrier has to be 0.7 eV lower to count, and one with a carrier trapped elsewhere 0.5 eV. Charges that weren't tried can be lower, as the film itself can trap further carriers. A bond is any contact within 0.45 Å of the covalent radii's sum that no third atom bridges at over 80°. Formation energies have the Fermi level at the method's own valence edge, and exchange atoms with solid I₂ and O₂ molecules. They leave out what the glass itself gained, where undoing the defect shows a gain. An atom's spin or share is that in its Voronoi cell.", "charges_tried": ["+1", "0", "−1"], "site": "3 of 6", "place_angstrom": [1.76, 3.09, 3.58], "bonds_of_the_O_that_was_there_in_r2scan": "Zr at 2.07, Zr at 2.16, Zr at 2.27, Zr at 2.48 Å", "the_host_cells_atoms_by_number_of_bonds_in_r2scan": {"O": {"2": 2, "3": 44, "4": 26}, "Zr": {"5": 1, "6": 14, "7": 17, "8": 4}}, "structure_before_relaxing_made_from_the_r2scan_host": {"lattice_angstrom": [[10.934, -0.122, 0.162], [-0.114, 11.28, 0.072], [0.161, 0.07, 10.862]], "positions_angstrom": {"O1": [3.13, 9.31, 3.2], "O2": [2.6, 5.38, 9.8], "O3": [5.47, 4.79, 5.38], "O4": [10.8, 6.61, 10.31], "O5": [4.55, 7.03, 3.26], "O6": [2.62, 10.76, 8.12], "O7": [4.6, 0.75, 9.43], "O8": [3.43, 4.46, 2.07], "O9": [6.38, 7.21, 7.99], "O10": [10.29, 1.44, 11.53], "O11": [7.09, 6.42, 3.68], "O12": [6.81, 1.28, 4.74], "O13": [9.45, -0.11, 6.65], "O14": [0.7, 9.49, 3.93], "O15": [7.52, 9.7, 7.96], "O16": [8.4, 7.69, 9.93], "O17": [2.09, 2.19, 8.44], "O18": [2.09, 0.56, 2.9], "O19": [9.95, 2.79, 7.47], "O20": [8.09, 10.7, 4.19], "O21": [4.83, 9.09, 8.9], "O22": [7.8, 10.85, 10.19], "O23": [1.36, 7.56, 6.01], "O24": [4.35, 2.72, 0.36], "O25": [3.5, 4.63, 7.32], "O26": [9.49, 7.07, 3.08], "O27": [10.01, 9.75, 10.71], "O28": [7.24, 2.45, 10.12], "O29": [2.85, 8.97, 0.73], "O30": [9.56, 6.37, 6.43], "O31": [8.59, 5.69, 1.14], "O32": [11.3, 3.45, 9.98], "O33": [6.01, 9.33, 2.89], "O34": [0.92, 5.54, 1.14], "O35": [10.4, 11.09, 2.65], "O36": [4.42, 11.37, 4.52], "O37": [10.81, 5.21, 4.39], "O38": [4.76, 0.81, 1.92], "O39": [8.69, 3.93, 5.16], "O40": [4.44, 7.04, 6.27], "O41": [0.84, 10.7, 6.16], "O42": [-0.87, 3.77, 2.12], "O43": [10.79, 1.36, 4.8], "O44": [3.03, 5.32, 4.55], "O45": [4.48, 3.01, 3.83], "O46": [6.97, 3.86, 3.37], "O47": [7.43, 1.69, 7.17], "O48": [7.08, 4.29, 7.31], "O49": [3.61, 6.7, 0.73], "O50": [1.58, 7.08, 3.39], "O51": [0.49, 8.33, 1.2], "O52": [8.52, -2.15, 1.88], "O53": [2.6, 1.38, 5.91], "O54": [9.32, 8.7, 5.12], "O55": [7.27, 0.68, 1.59], "O56": [3.28, 9.25, 5.98], "O57": [-0.09, 0.63, 8.6], "O58": [2.0, -0.06, 10.96], "O59": [5.85, 5.12, 1.22], "O60": [8.75, 4.98, 9.45], "O61": [4.89, 2.57, 6.55], "O62": [2.16, 8.43, 9.18], "O63": [5.61, 5.13, 9.49], "O64": [1.75, 2.48, 11.95], "O65": [5.15, 10.12, 0.27], "O66": [11.18, 5.35, 8.0], "O67": [6.61, 9.12, 5.47], "O68": [5.36, 10.92, 7.0], "O69": [6.27, 7.72, 11.27], "O70": [10.48, 8.63, 8.12], "O71": [1.26, 3.57, 6.27], "Zr72": [6.75, 3.14, 5.47], "Zr73": [9.7, 6.71, 8.46], "Zr74": [10.09, 10.6, 4.74], "Zr75": [8.11, 3.04, 8.47], "Zr76": [9.52, 7.8, 0.93], "Zr77": [0.22, 1.96, 2.57], "Zr78": [1.01, 1.56, 10.16], "Zr79": [1.61, 5.07, 3.0], "Zr80": [6.15, 0.06, 3.25], "Zr81": [8.96, -0.27, 1.03], "Zr82": [0.53, 1.47, 6.7], "Zr83": [10.26, 4.59, 0.39], "Zr84": [1.49, 9.95, 1.99], "Zr85": [1.77, 4.26, 8.33], "Zr86": [3.31, 3.48, 5.48], "Zr87": [4.24, 4.82, 10.97], "Zr88": [5.41, 5.53, 7.36], "Zr89": [6.99, 5.89, -0.26], "Zr90": [7.69, 8.39, 3.82], "Zr91": [8.64, 5.02, 3.35], "Zr92": [4.13, 0.97, 7.46], "Zr93": [3.44, 10.21, 9.93], "Zr94": [5.26, 5.06, 3.3], "Zr95": [5.36, 8.72, 6.94], "Zr96": [4.59, 8.38, 1.72], "Zr97": [3.38, 2.28, 2.22], "Zr98": [1.96, 7.23, 10.82], "Zr99": [10.34, 4.45, 6.24], "Zr100": [7.32, 11.15, 6.26], "Zr101": [2.62, 10.86, 4.73], "Zr102": [10.79, 7.36, 4.73], "Zr103": [9.37, 10.25, 8.75], "Zr104": [3.12, 7.51, 4.69], "Zr105": [1.57, 9.12, 7.35], "Zr106": [6.62, 9.15, 9.83], "Zr107": [5.93, 1.19, 10.98], "I108": [1.76, 3.09, 3.58]}}, "gap_in_hse06_ev": 5.15, "gap_in_r2scan_ev": 3.99, "levels": [{"charges": "+1/0", "above_valence_edge_in_hse06_ev": 4.29, "below_conduction_edge_in_hse06_ev": 0.85, "above_valence_edge_in_r2scan_ev": 3.47, "notes_on_hse06": ["Here a carrier lies mainly on the film's atoms beyond the defect's first neighbours at charge 0, in a trap that the film has anyway or that the defect made."]}, {"charges": "0/−1", "above_valence_edge_in_hse06_ev": 4.35, "below_conduction_edge_in_hse06_ev": 0.8, "above_valence_edge_in_r2scan_ev": 3.6, "notes_on_hse06": ["Here a carrier lies mainly on the film's atoms beyond the defect's first neighbours at charge 0 and −1, in a trap that the film has anyway or that the defect made."]}], "states_in_hse06": [{"charge": "+1", "unpaired_electrons": 0, "lowest_of_the_charges_tried_at_fermi_levels": "below 4.29 eV", "formation_energy_in_r2scan_ev": 5.98, "correction_included_in_hse06_ev": 0.31, "bonds_of_the_added_I": "Zr at 2.71, Zr at 2.75, Zr at 2.92, Zr at 3.03, Zr at 3.16 Å", "other_minima": [{"uncorrected_energy_over_this_in_hse06_ev": 0.15, "unpaired_electrons": 0}], "unpaired_electrons_tried_in_either_method": [0], "starts": {"HSE06": 2, "r²SCAN": 7}, "largest_force_ev_per_angstrom": 0.03, "relaxed_positions_of_atoms_that_moved_over_0.15_angstrom": {"O5": [4.32, 6.95, 3.15], "O8": [3.63, 4.29, 2.03], "O9": [6.55, 7.2, 7.74], "O10": [10.29, 1.26, 11.41], "O12": [7.03, 1.14, 4.79], "O17": [2.4, 2.27, 8.66], "O20": [8.24, 10.54, 3.47], "O21": [4.97, 9.03, 8.91], "O26": [9.51, 7.7, 2.95], "O31": [8.68, 5.79, 1.21], "O35": [10.49, 10.89, 2.46], "O37": [10.2, 5.54, 4.28], "O42": [-1.2, 3.61, 1.88], "O43": [10.7, 1.23, 4.66], "O44": [3.22, 5.38, 4.52], "O45": [4.35, 2.95, 3.88], "O46": [6.88, 3.72, 3.47], "O49": [3.38, 6.55, 0.87], "O50": [1.5, 7.18, 3.56], "O52": [8.06, -2.34, 1.36], "O54": [9.19, 8.77, 5.18], "O62": [2.26, 8.42, 9.06], "O67": [6.64, 9.45, 5.38], "O69": [6.04, 7.61, 11.17], "O71": [1.26, 3.51, 6.48], "Zr74": [10.03, 10.55, 4.61], "Zr77": [0.04, 1.76, 2.2], "Zr78": [1.12, 1.49, 10.07], "Zr79": [2.36, 5.81, 2.51], "Zr81": [8.81, -0.41, 1.16], "Zr82": [0.36, 1.45, 6.54], "Zr86": [3.4, 3.54, 5.61], "Zr87": [4.34, 4.72, 10.91], "Zr90": [7.69, 8.45, 3.65], "Zr91": [8.54, 4.86, 3.29], "Zr95": [5.52, 8.76, 6.94], "Zr98": [1.91, 7.24, 10.62], "Zr100": [7.25, 11.22, 6.5], "Zr102": [10.65, 7.44, 4.76], "Zr104": [3.1, 7.59, 4.84], "Zr106": [6.71, 9.16, 9.98], "I108": [1.15, 3.67, 3.76]}}, {"charge": "0", "unpaired_electrons": 1, "carriers": "some trapped elsewhere in the film", "lowest_of_the_charges_tried_at_fermi_levels": "above 4.29 eV and below 4.35 eV", "formation_energy_in_r2scan_ev": 9.45, "bonds_of_the_added_I": "Zr at 2.74, Zr at 2.93, Zr at 3.00, Zr at 3.10, Zr at 3.12, Zr at 3.12 Å", "atoms_with_most_spin": [{"atom": "Zr99", "spin": 0.34, "from_the_added_atom_angstrom": 3.1, "bonds": "O at 2.06, O at 2.11, O at 2.14, O at 2.16, O at 2.22, O at 2.24, I at 3.12 Å"}, {"atom": "Zr73", "spin": 0.22, "from_the_added_atom_angstrom": 6.2, "bonds": "O at 2.05, O at 2.06, O at 2.18, O at 2.21, O at 2.24, O at 2.26 Å"}], "other_minima": [{"uncorrected_energy_over_this_in_hse06_ev": 0.11, "unpaired_electrons": 1}, {"uncorrected_energy_over_this_in_hse06_ev": 0.32, "unpaired_electrons": 1}], "unpaired_electrons_tried_in_either_method": [1], "starts": {"HSE06": 4, "r²SCAN": 16}, "largest_force_ev_per_angstrom": 0.03, "relaxed_positions_of_atoms_that_moved_over_0.15_angstrom": {"O4": [10.68, 6.66, 10.22], "O7": [4.71, 0.66, 9.51], "O8": [3.13, 4.26, 2.04], "O9": [6.64, 7.12, 7.69], "O10": [10.04, 1.24, 11.18], "O12": [7.03, 1.15, 4.76], "O13": [9.4, -0.26, 6.47], "O15": [7.54, 9.72, 8.12], "O16": [8.19, 7.51, 9.9], "O18": [2.35, 0.38, 2.82], "O19": [10.14, 2.71, 7.39], "O20": [8.15, 10.44, 3.37], "O21": [4.98, 8.98, 8.93], "O22": [7.44, 11.03, 10.36], "O24": [4.07, 2.75, 0.24], "O25": [3.63, 4.57, 7.49], "O26": [9.38, 7.25, 3.0], "O27": [9.67, 9.65, 10.52], "O28": [7.23, 2.63, 10.03], "O30": [9.72, 6.48, 6.3], "O33": [5.85, 9.34, 2.92], "O34": [0.64, 5.63, 1.15], "O35": [10.47, 10.87, 2.25], "O37": [10.72, 5.37, 4.2], "O38": [4.94, 0.97, 1.84], "O41": [0.93, 10.88, 6.05], "O42": [-1.32, 3.8, 1.84], "O43": [9.72, 1.25, 3.98], "O45": [4.33, 3.01, 3.78], "O49": [3.23, 6.56, 1.08], "O51": [0.37, 8.41, 1.08], "O52": [8.0, -2.45, 1.38], "O53": [2.81, 1.44, 6.04], "O54": [9.19, 8.77, 4.99], "O55": [7.39, 0.91, 1.64], "O57": [0.05, 0.49, 8.53], "O59": [5.7, 5.01, 1.3], "O61": [5.08, 2.49, 6.57], "O64": [1.44, 2.28, 12.03], "O65": [5.03, 9.95, 0.4], "O67": [6.67, 9.34, 5.43], "O69": [5.97, 7.54, 11.23], "O71": [1.49, 3.69, 6.49], "Zr73": [9.56, 6.6, 8.35], "Zr74": [9.95, 10.62, 4.51], "Zr75": [8.31, 3.12, 8.42], "Zr76": [9.43, 7.71, 0.84], "Zr77": [-0.58, 1.93, 2.05], "Zr79": [1.64, 5.37, 2.9], "Zr81": [8.72, -0.51, 1.1], "Zr82": [0.84, 1.49, 6.93], "Zr83": [10.11, 4.65, 0.23], "Zr86": [3.52, 3.53, 5.63], "Zr90": [7.59, 8.4, 3.67], "Zr92": [4.22, 0.99, 7.58], "Zr95": [5.53, 8.67, 6.96], "Zr97": [3.33, 2.16, 2.09], "Zr100": [7.26, 11.21, 6.43], "Zr101": [2.76, 10.84, 4.69], "Zr103": [9.47, 10.16, 8.57], "Zr106": [6.66, 9.13, 10.05], "Zr107": [6.15, 1.23, 10.91], "I108": [1.06, 2.76, 4.09]}}, {"charge": "−1", "unpaired_electrons": 0, "carriers": "some trapped elsewhere in the film", "lowest_of_the_charges_tried_at_fermi_levels": "above 4.35 eV", "formation_energy_in_r2scan_ev": 13.06, "correction_included_in_hse06_ev": -0.17, "bonds_of_the_added_I": "Zr at 2.75, Zr at 2.92, Zr at 3.00, Zr at 3.10, Zr at 3.13, Zr at 3.15 Å", "trapped_pairs": [{"what": "a pair of electrons", "mainly_on": [{"atom": "Zr99", "share": 0.26, "from_the_added_atom_angstrom": 3.2, "bonds": "O at 2.08, O at 2.11, O at 2.15, O at 2.15, O at 2.28, O at 2.29, I at 3.15 Å"}, {"atom": "Zr73", "share": 0.23, "from_the_added_atom_angstrom": 6.1, "bonds": "O at 2.06, O at 2.06, O at 2.19, O at 2.23, O at 2.34, O at 2.38 Å"}, {"atom": "Zr75", "share": 0.14, "from_the_added_atom_angstrom": 5.5, "bonds": "O at 1.98, O at 2.03, O at 2.08, O at 2.12, O at 2.15 Å"}]}], "other_minima": [{"uncorrected_energy_over_this_in_hse06_ev": 0.19, "unpaired_electrons": 2, "carriers": "some away from the defect"}, {"uncorrected_energy_over_this_in_hse06_ev": 0.67, "unpaired_electrons": 0, "carriers": "on or beside the defect"}], "unpaired_electrons_tried_in_either_method": [0, 2], "starts": {"HSE06": 3, "r²SCAN": 26}, "largest_force_ev_per_angstrom": 0.027, "relaxed_positions_of_atoms_that_moved_over_0.15_angstrom": {"O4": [10.66, 6.63, 10.22], "O7": [4.73, 0.66, 9.52], "O8": [3.13, 4.25, 2.04], "O9": [6.67, 7.13, 7.64], "O10": [10.04, 1.23, 11.16], "O12": [7.03, 1.15, 4.74], "O13": [9.4, -0.27, 6.45], "O15": [7.55, 9.73, 8.13], "O16": [8.16, 7.48, 9.91], "O18": [2.36, 0.38, 2.79], "O19": [10.19, 2.68, 7.36], "O20": [8.16, 10.44, 3.34], "O21": [5.0, 8.97, 8.93], "O22": [7.39, 11.04, 10.38], "O24": [4.04, 2.77, 0.21], "O25": [3.65, 4.57, 7.49], "O26": [9.37, 7.28, 2.98], "O27": [9.63, 9.64, 10.48], "O28": [7.25, 2.69, 10.0], "O30": [9.76, 6.5, 6.26], "O33": [5.84, 9.34, 2.92], "O34": [0.65, 5.61, 1.15], "O35": [10.47, 10.87, 2.23], "O37": [10.71, 5.37, 4.16], "O38": [4.97, 1.01, 1.82], "O41": [0.95, 10.87, 6.04], "O42": [-1.33, 3.79, 1.84], "O43": [9.73, 1.24, 3.97], "O45": [4.33, 3.0, 3.77], "O47": [7.59, 1.75, 7.18], "O49": [3.21, 6.56, 1.08], "O50": [1.58, 7.23, 3.39], "O51": [0.35, 8.41, 1.04], "O52": [7.98, -2.44, 1.34], "O53": [2.82, 1.42, 6.03], "O54": [9.18, 8.77, 4.97], "O55": [7.42, 0.95, 1.64], "O57": [0.07, 0.47, 8.52], "O59": [5.69, 4.98, 1.31], "O60": [8.73, 4.91, 9.61], "O61": [5.08, 2.47, 6.56], "O63": [5.5, 5.27, 9.51], "O64": [1.44, 2.27, 12.02], "O65": [5.01, 9.9, 0.4], "O67": [6.68, 9.36, 5.42], "O69": [5.96, 7.52, 11.25], "O70": [10.56, 8.59, 7.96], "O71": [1.53, 3.65, 6.49], "Zr73": [9.53, 6.48, 8.31], "Zr74": [9.94, 10.62, 4.5], "Zr75": [8.4, 3.21, 8.34], "Zr76": [9.41, 7.7, 0.81], "Zr77": [-0.58, 1.92, 2.05], "Zr79": [1.64, 5.38, 2.9], "Zr81": [8.72, -0.5, 1.07], "Zr82": [0.87, 1.48, 6.92], "Zr83": [10.11, 4.64, 0.25], "Zr86": [3.52, 3.52, 5.63], "Zr89": [6.89, 5.8, -0.17], "Zr90": [7.58, 8.41, 3.66], "Zr92": [4.22, 0.99, 7.6], "Zr95": [5.56, 8.68, 6.96], "Zr96": [4.46, 8.31, 1.76], "Zr97": [3.34, 2.15, 2.07], "Zr98": [1.81, 7.26, 10.78], "Zr100": [7.27, 11.24, 6.44], "Zr101": [2.77, 10.85, 4.68], "Zr103": [9.5, 10.12, 8.51], "Zr106": [6.69, 9.11, 10.07], "Zr107": [6.2, 1.31, 10.88], "I108": [1.06, 2.77, 4.08]}}]}